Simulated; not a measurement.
{"formula": "Ca2ScCrO6", "space_group": "P2_1/c", "property": "magnetocrystalline anisotropy and orbital moments", "method": {"name": "r²SCAN with spin–orbit coupling, by second variation with a local stand-in for r²SCAN's exchange–correlation kernel in the spins' response", "program": "dft", "known_error": "On insulators with first-row d³ or high-spin d⁵ ions in our tests, it missed the measured anisotropy by up to 0.35 meV per magnetic atom."}, "notes": ["The finest k-mesh has 1,536 points, with 129 empty bands and a smearing of 0.1 eV.", "An element's sites are numbered as they come in the structure.", "The remaining notes are on the crystal's structure and ground state.", "r²SCAN+U can choose the wrong magnetic order, or give one to a crystal that really has none."], "caution": "Some of these results are doubtful; see the notes after them.", "structure": {"cell": {"a": 5.346, "b": 5.494, "c": 9.327, "beta": 124.47}, "sites": [["Ca", "4e", 0.2599, 0.0494, 0.7512], ["Sc", "2a", 0, 0, 0], ["Cr", "2d", 0.5, 0, 0.5], ["O", "4e", 0.1816, 0.0241, 0.262], ["O", "4e", 0.2647, 0.6885, 0.0395], ["O", "4e", 0.3526, 0.216, 0.0448]], "relaxed_in": "r²SCAN+U (U = 1 eV on Cr)", "starting_structure": "a calculated one from the Alexandria database"}, "values": {"anisotropy_constant_MJ_per_m3": null}, "ground_state": {"method": "r²SCAN+U", "program": "dft", "energy_above_hull_meV_per_atom": 84, "magnetic_order": "ferromagnetic"}, "notes_on_the_results": {"notes": ["None of the figures below is given as a value, since r²SCAN loses the gap that the crystal has in its ground state.", "Spin–orbit coupling is added to the collinear state by second variation. In r²SCAN the spin moments within atomic spheres are Cr 0.94, O2 −0.06 μB. This calculation leaves out the U, so its moments and gap differ from the ground state's. The net spin moment gives μ₀M = 0.10 T.", "The easiest direction comes out as [1 0 0.76]. Spins along b cost 0.0075 meV per magnetic atom more, and along [1 0 −0.19], the hardest, 0.0354. The barrier between the first two is K = 0.0107 MJ/m³, to within about 0.0015 from the k-points and their smearing.", "Orbital moments within atomic spheres, in second variation, with the spins along [1 0 0.76] and then along b, and positive where parallel to the atom's spin: Cr −0.027 and −0.029 μB.", "The remaining notes are on the crystal's structure and ground state.", "The gap depends on the magnetic order: on the k-points of the final runs in r²SCAN+U, an order with opposed spins at +8.7 meV per Cr has a gap about 0.4 eV wider than the given order's.", "In our tests on oxides of tetravalent or pentavalent Cr, so narrow a gap in r²SCAN with a U was typically a quarter of HSE06's. So it may be several times too narrow, though the only one that we could set against measurement was too wide."]}, "run_times": {"this_property": ["r²SCAN single point with force-theorem magnetic anisotropy, 3 runs (20 atoms, spin-polarised): from 38 s (64 k-points) to 4.5 min (192 k-points, 1,536-point k-mesh for the non-self-consistent bands) on 16 vCPUs (AMD EPYC), summing to 6.5 min.", "pymatgen, Ewald sums of magnetic dipoles: 1 s on 4 vCPUs (AMD EPYC).", "Together these used 1.7 vCPU-hours."]}}